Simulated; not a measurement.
{"formula": "Mn2Si4O11", "space_group": "P-1", "property": "orbital make-up of the electronic states", "method": {"name": "r²SCAN+U (U = 1.7 eV on Mn), with Löwdin's projections of the states", "program": "our DFT code", "known_error": "In our tests on eleven compounds of Cr to Ni, VASP's U, which acts on other orbitals than our DFT code's, gave the d states 1 to 9 points more of the valence edge, in one made the lowest empty state another band's, and moved the d states' centre up by up to 0.4 eV and the anion's p down by up to 0.6 in the five where those were compared, while another choice of orbitals often changes a share by 10 to 60% of itself."}, "notes": ["Our DFT code projects the states on free atoms' orbitals, made orthogonal by Löwdin's method, and our own script averages over energy, so counts and shares are approximate.", "A shell's centre is the mean energy of the middle 80% of its filled states, over all its element's atoms, and its marks are the means around their 10% and 90% points. Its count includes its share of the bonds, so a formally empty shell has one too.", "What a shell has below the lowest energy that is counted, as in the 2s bands of N, O and F, is left out, so its count can be short.", "Energies are from the valence-band top, and states are counted down to −12 eV. A shell may have gaps between its marks, so its centre is a mean and needn't be a level. Weight in a distant band can pull a mark far out, and the centre too.", "The U lowers the filled states of the shell that it acts on and raises the empty ones, so these figures depend on its size.", "The shares of the highest filled and the lowest empty state are means over any states that are degenerate with them. Those within 0.3 eV can differ, since a flatter band nearby can outweigh that state.", "The rest of the states lies in shells that aren't named, such as most elements' outer s, or in no orbital, as between the atoms. Most metals' empty p shells aren't projected on, so their neighbours' counts and shares take in part of that weight.", "The remaining notes are on the crystal's structure and ground state.", "In our tests on oxides, the gap in r²SCAN with a U missed measured ones by 0.5 eV on average, and was about as often too wide as too narrow.", "r²SCAN+U can choose the wrong magnetic order, or give one to a crystal that really has none."], "caution": "The crystal's structure or ground state is in some doubt; see the notes after the results.", "values": {"filled_shells": {"Mn 3d": {"electrons_per_atom": 4.9, "centre_eV": -3.2, "lower_mark_eV": -5.4, "upper_mark_eV": -0.7}, "Si 3p": {"electrons_per_atom": 0.9, "centre_eV": -4.85, "lower_mark_eV": -6.9, "upper_mark_eV": -2.1}, "O 2p": {"electrons_per_atom": 5.1, "centre_eV": -3.08, "lower_mark_eV": -6.5, "upper_mark_eV": -0.7}}, "shares_within_0.3_eV_of_the_valence_band_top_percent": {"O 2p": 80, "Mn 3d": 16, "Si 3p": 1, "the rest": 2}, "shares_within_0.3_eV_of_the_conduction_band_bottom_percent": {"Mn 3d": 57, "O 2p": 33, "Si 3p": 2, "the rest": 8}, "shares_of_the_highest_filled_state_percent": {"O 2p": 83, "Mn 3d": 14, "Si 3p": 1, "the rest": 2}, "shares_of_the_lowest_empty_state_percent": {"Mn 3d": 58, "O 2p": 30, "Si 3p": 2, "the rest": 10}}, "structure": {"cell": {"a": 7.099, "b": 7.491, "c": 8.339, "alpha": 97.35, "beta": 104.09, "gamma": 110.37}, "sites": [["Mn", "2i", 0.1339, 0.3731, 0.1092], ["Mn", "2i", 0.3542, 0.6256, 0.8913], ["Si", "2i", 0.0584, 0.7991, 0.2879], ["Si", "2i", 0.2189, 0.0176, 0.8897], ["Si", "2i", 0.2283, 0.3778, 0.521], ["Si", "2i", 0.4867, 0.7956, 0.294], ["O", "2i", 0.0018, 0.9697, 0.2116], ["O", "2i", 0.0095, 0.233, 0.5455], ["O", "2i", 0.0795, 0.4016, 0.8695], ["O", "2i", 0.1556, 0.8047, 0.9365], ["O", "2i", 0.1915, 0.4252, 0.3378], ["O", "2i", 0.3067, 0.8561, 0.3363], ["O", "2i", 0.3224, 0.5776, 0.6671], ["O", "2i", 0.3459, 0.2105, 0.0479], ["O", "2i", 0.3675, 0.0256, 0.7687], ["O", "2i", 0.3815, 0.257, 0.5479], ["O", "2i", 0.3849, 0.6057, 0.1281]], "relaxed_in": "r²SCAN+U (U = 1.7 eV on Mn)", "starting_structure": "a calculated one from the Materials Project"}, "ground_state": {"method": "r²SCAN+U", "program": "our DFT code", "energy_above_hull_meV_per_atom": 80, "magnetic_order": "ferrimagnetic"}, "notes_on_the_results": {"notes": ["The remaining notes are on the crystal's structure and ground state.", "Its opposed Mn moments are equal, as in an antiferromagnet, and it counts as ferrimagnetic only because no symmetry relates their sites.", "The electrons with a U may settle in several states, and this is the lowest that a search found in this cell."]}, "run_times": {"this_property": ["Our DFT code, r²SCAN+U single point with density of states (34 atoms, 4×4×4 k-mesh, 504-point k-mesh for the density of states, spin-polarised): 3.1 min on 16 vCPUs (AMD EPYC)."]}}